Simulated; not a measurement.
{"formula": "La4Te3", "space_group": "C2/m", "property": "Bader charges", "method": {"name": "r²SCAN+rVV10, with Bader's analysis of the density", "program": "our DFT code", "known_error": "In our tests on over 100 crystals, our DFT code's and VASP's mean charges of an element differed by 0.01 e in the median, and by about 0.3 e at most, in perchlorates, where our DFT code's match a calculation with all the electrons."}, "notes": ["Sites are numbered by element in the order of the structure's list, and are given only where an element's atoms differ by 0.05 e or more.", "A Bader charge is not an oxidation state: in a salt it's usually smaller, and in an alloy it also counts how the atoms share the space.", "Our own script averages the atoms' charges, and gives any maximum of the density on a bond between two like atoms of a non-metal or metalloid to those atoms.", "The values leave out spin–orbit coupling."], "caution": "Some of these results are doubtful; see the notes after them.", "values": {"mean_charges_e": null}, "structure": {"cell": {"a": 7.636, "b": 4.402, "c": 15.055, "beta": 100.05}, "sites": [["La", "4i", 0.1377, 0, 0.3989], ["La", "4i", 0.2872, 0, 0.8679], ["Te", "2a", 0, 0, 0], ["Te", "4i", 0.4256, 0, 0.2661]], "relaxed_in": "r²SCAN+rVV10", "starting_structure": "a calculated one from the Alexandria database"}, "ground_state": {"method": "r²SCAN+rVV10", "program": "our DFT code", "energy_above_hull_meV_per_atom": 74, "magnetic_order": "antiferromagnetic", "kind_of_order_is_decided_in_this_method": false}, "notes_on_the_results": {"notes": ["A run for this analysis departs from the ground state's: a moment differs by 0.43 μB. So one of the two isn't converged, or they are in different states. For that reason its figures, which follow, don't count as the crystal's values.", "Bader charges, in e, as each element's mean: La +1.10 and Te −1.46.", "Where an element's atoms differ, their charges by site are: La1 +0.71 and La2 +1.48.", "The atoms' regions have mean volumes, in Å³, of: La 31.1 and Te 41.6.", "The remaining notes are on the crystal's structure and ground state.", "The crystal's structure is within 0.1 Å of space group R-3m.", "The crystal's relaxation began in space group R-3m with 7 atoms in the primitive cell, and didn't keep that symmetry.", "Another structure of this formula, one from Alexandria in space group I-43d, lies 44 meV per atom below the crystal.", "The magnetic order is undecided, since a start with parallel spins from this structure ends lower. Only some starts reach its moments, and DFT often gives such a metal moments that the real one lacks, so this one's may not be real.", "Against the structure on which the magnetic orders were first compared, the lowest one's relaxation strains the crystal by up to 8.4% and shifts atoms by up to 0.99 Å.", "Relaxed from the crystal's structure, a start with parallel spins ends as low or lower, so the magnetic order is in doubt."]}, "run_times": {"this_property": ["Our DFT code, r²SCAN+rVV10 single point with Bader charges (14 atoms, 256 k-points, spin-polarised): 17 min on 16 vCPUs (Intel Xeon)."]}}